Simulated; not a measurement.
{"formula": "BaMgPd", "space_group": "P4/nmm", "property": "orbital make-up of the electronic states", "method": {"name": "r²SCAN, with Löwdin's projections of the states", "program": "our DFT code", "known_error": "In our tests on 61 crystals, our DFT code and VASP agreed within 0.05 eV on a centre and 1 point on a share nine times in ten, but another choice of orbitals often changes a share by 10 to 60% of itself, and typically moves a centre by 0.1 eV, or by 0.3 for an early metal's d and 0.7 for a metal's p."}, "notes": ["Our DFT code projects the states on free atoms' orbitals, made orthogonal by Löwdin's method, and our own script averages over energy, so counts and shares are approximate.", "A shell's centre is the mean energy of the middle 80% of its filled states, over all its element's atoms, and its marks are the means around their 10% and 90% points. Its count includes its share of the bonds, so a formally empty shell has one too.", "Energies are from the Fermi level, and states are counted down to −12 eV, or −17 for Ba 5p. A shell may have gaps between its marks, so its centre is a mean and needn't be a level. Weight in a distant band can pull a mark far out, and the centre too.", "Densities of states are of both spins, and are converged to about 5%, except beside narrow peaks and in dips. Those at the Fermi level are averaged over about 0.1 eV, so beside a steep edge they take in its tail.", "The empty d shell of Ba is projected on for the shares, and not for the counts.", "The d shell of Ba is wide enough to take in part of the neighbours' states, so its weight at the Fermi level can be too high.", "These states are calculated without spin–orbit coupling, which would split Ba 5p."], "caution": "Some of these results are doubtful; see the notes after them.", "values": {"filled_shells": {"Ba 5p": {"electrons_per_atom": 6.0, "centre_eV": -14.23, "lower_mark_eV": -14.4, "upper_mark_eV": -14.1}, "Pd 4d": {"electrons_per_atom": 9.7, "centre_eV": -2.98, "lower_mark_eV": -3.5, "upper_mark_eV": -2.6}}, "states_at_the_fermi_level_per_eV_per_atom": 0.3, "mean_states_per_eV_per_atom_in_ranges_from_the_fermi_level": {"−1.5 to 0 eV": 0.43, "−0.3 to 0 eV": 0.35, "0 to 0.3 eV": 0.62, "0 to 1.5 eV": 0.87}, "shares_at_the_fermi_level_percent": {"Ba 5d": 44, "Pd 4d": 7, "the rest": 48}, "states_at_the_fermi_level_per_eV_per_atom_of_its_element": {"Ba 5d": 0.4, "Pd 4d": 0.067}}, "structure": {"origin_choice": 2, "cell": {"a": 4.456, "c": 8.616}, "sites": [["Ba", "2c", 0.25, 0.25, 0.3313], ["Mg", "2a", 0.75, 0.25, 0], ["Pd", "2c", 0.25, 0.25, 0.8118]], "relaxed_in": "r²SCAN", "starting_structure": "a calculated one from the Open Quantum Materials Database"}, "ground_state": {"method": "r²SCAN", "program": "our DFT code", "energy_above_hull_meV_per_atom": 6, "magnetic_order": "none"}, "notes_on_the_results": {"notes": ["Within 1.5 eV of the Fermi level the density of states, per eV and atom and averaged over about 0.1 eV, is highest (1.40) at +1.40 eV. Within 1.5 eV of the Fermi level it is lowest (0.13) at the lower end of that range.", "The rest of the states lies in shells that aren't named, such as most elements' outer s, or in no orbital, as between the atoms. At the Fermi level it is so large that the named shells are a poor description. Most metals' empty p shells aren't projected on, so their neighbours' counts and shares take in part of that weight."]}, "run_times": {"this_property": ["Our DFT code, r²SCAN single point with density of states, 2 runs (6 atoms, 256 k-points, 1,800-point k-mesh for the density of states): 31 to 42 s each on 4 vCPUs (AMD EPYC).", "Of these, the runs added for the analysis of the shells (methods run: r²SCAN) used 2.8 vCPU-minutes.", "Of these, the runs added for the analysis of the Fermi level (methods run: r²SCAN) used 2.1 vCPU-minutes.", "A calculation may also rest on runs that weren't added for it."]}}